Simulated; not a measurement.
{"material": "Co(0001) on ZrC(001) (rock salt structure)", "family": "metal films on conducting carbides and nitrides", "design": {"metal": "Co(0001)", "substrate": "ZrC(001)"}, "interface": "Co(0001) on ZrC(001) (rock salt structure)", "metal_structure": "hcp", "model": "A clean film on a clean face, at 0 K. It is strained to a common cell with at least six of its atoms to a layer, and never to a smaller one or a multiple of that, even where the two lattices match, so it usually meets the face at many different sites. The work of adhesion is the work to part them, or twice the metal's surface energy if that is less. The contact angle follows from it by the Young–Dupré equation.", "method": "r²SCAN+rVV10 with PAW at 450 eV, in the DFT code. The learned potential PET-MAD searched for the face's reconstruction and the film's placing, and DFT relaxed the lowest that it found, with the ceramic's lower half held and the film's outer layers rigid. There is no dipole correction. Each material's crystal and surface energy, and an insulator's band edges, were calculated once beforehand, and aren't among this design's timed runs.", "check_against_measurements": {"summary": "The work of adhesion was compared with published wetting, mostly read at second hand (Samsonov 1980, Xiao 1996, Nicholas 1998, Frage 2002, and others). Nearly all is of liquid drops, whose works were divided by 0.78, the median ratio of the liquids' measured tensions to the calculated surface energies. Only six pairs on these crystals were scored, too few for a verdict. Changes between Ag, Cu, Co and Ni on TiN were 0.89 J/m² off, against 1.68 for predicting none. The one change of substrate was 2.7 J/m² off, against a single doubtful angle for Co on ZrN, so the least change is supported only for a change of metal. On TiN and TiC, Ag, Cu, Co and Sn came out 0.5 to 1.2 J/m² too high. Pairs that reacted in the laboratory or were disputed were left out, though some are allowed here, such as Co on TiC. The angle was not scored, and the height is unchecked. Those six are all on the rock salt structure. Two that were found later, Cu on Mo₂C and Ag on Ti₂SnC, were missed by 0.1 and 0.2 J/m². The second was calculated to wet fully, so its value is just twice silver's surface energy. The other structures are unchecked, as are films of Sb, Bi and compounds.", "properties": {"work of adhesion": {"bar": "missed, with an error in a change of 1.30 J/m² where at most 0.45 was allowed, on 4 independent changes where 8 were needed", "least_change_taken_as_resolved": "1.5 J/m²"}}}, "warnings": ["The pair was screened for reactions by a potential with no spin, which can miss this metal's."], "work_of_adhesion_J_per_m2": 2.88, "work_to_part_J_per_m2": 2.88, "work_to_part_before_sides_relax_J_per_m2": 3.69, "work_to_part_by_PET_MAD_J_per_m2": 3.51, "given_back_as_sides_relax_J_per_m2": {"film": 0.53, "ceramic": 0.28}, "contact_angle_degrees": 83, "metal_surface_energy_J_per_m2": 2.55, "ceramic_surface_energy_mean_of_both_faces_J_per_m2": 2.0, "first_layer_above_highest_ceramic_atom_angstrom": 1.82, "first_layer_to_nearest_ceramic_atom": {"Co–Zr": {"least_angstrom": 2.61, "mean_angstrom": 2.74, "film_atoms": 15, "film_atoms_near_the_least": 15, "near_means_within_angstrom": 0.35}, "Co–C": {"least_angstrom": 1.91, "mean_angstrom": 2.42, "film_atoms": 15, "film_atoms_near_the_least": 6, "near_means_within_angstrom": 0.35}}, "in_the_top_angstrom_of_a_cell_of_the_bare_face": "1 C and 1 Zr", "area_angstrom2": 77.4, "film_principal_strains": [0.0098, -0.0284], "angle_as_laid_between_film_shortest_in_plane_bond_and_face_shortest_repeat_degrees": 5.2, "k_mesh": [4, 3, 1], "structure_relaxed_by_PET_MAD": {"cell_angstrom": [[3.326, 6.651, 0.0], [-9.977, 3.326, 0.0], [0.0, 0.0, 26.137]], "elements": ["Zr", "Zr", "Zr", "Zr", "Zr", "Zr", "Zr", "C", "C", "C", "C", "C", "C", "C", "Zr", "Zr", "Zr", "Zr", "Zr", "Zr", "Zr", "C", "C", "C", "C", "C", "C", "C", "Zr", "Zr", "Zr", "Zr", "Zr", "Zr", "Zr", "C", "C", "C", "C", "C", "C", "C", "Zr", "Zr", "Zr", "Zr", "Zr", "Zr", "Zr", "C", "C", "C", "C", "C", "C", "C", "Co", "Co", "Co", "Co", "Co", "Co", "Co", "Co", "Co", "Co", "Co", "Co", "Co", "Co", "Co", "Co", "Co", "Co", "Co", "Co", "Co", "Co", "Co", "Co", "Co", "Co", "Co", "Co", "Co", "Co", "Co", "Co", "Co", "Co", "Co", "Co", "Co", "Co", "Co", "Co", "Co", "Co", "Co", "Co", "Co", "Co", "Co", "Co", "Co", "Co", "Co", "Co", "Co", "Co", "Co", "Co", "Co", "Co", "Co", "Co"], "positions_angstrom": [[-4.988, 4.988, 5.564], [-4.988, 8.314, 5.564], [-1.663, 4.988, 5.564], [-4.988, 1.663, 5.564], [-8.314, 4.988, 5.564], [1.663, 4.988, 5.564], [-1.663, 1.663, 5.564], [-6.651, 3.324, 5.5], [-6.651, 6.65, 5.5], [-3.325, 3.324, 5.5], [-3.325, 6.65, 5.5], [-6.651, 9.976, 5.5], [0.0, 3.324, 5.5], [0.0, 6.65, 5.5], [-6.651, 3.326, 7.834], [-6.651, 6.651, 7.834], [-3.326, 3.326, 7.834], [-3.326, 6.651, 7.834], [0.0, 0.0, 7.834], [0.0, 3.326, 7.834], [0.0, 6.651, 7.834], [-4.988, 4.988, 7.834], [-4.988, 8.314, 7.834], [-1.663, 4.988, 7.834], [-4.988, 1.663, 7.834], [-8.314, 4.988, 7.834], [1.663, 4.988, 7.834], [-1.663, 1.663, 7.834], [-4.986, 4.979, 10.168], [-4.987, 8.324, 10.172], [-1.651, 4.991, 10.081], [-4.983, 1.667, 10.173], [-8.314, 4.984, 10.174], [1.656, 4.987, 10.075], [-1.659, 1.662, 10.177], [-6.649, 3.322, 10.182], [-6.668, 6.668, 10.155], [-3.294, 3.334, 10.224], [-3.307, 6.632, 10.151], [-0.026, -0.014, 10.231], [-0.015, 3.344, 10.224], [0.02, 6.629, 10.224], [-6.647, 3.322, 12.514], [-6.611, 6.612, 12.406], [-3.366, 3.343, 12.507], [-3.356, 6.683, 12.398], [-6.598, 9.963, 12.52], [0.022, 3.265, 12.51], [-0.008, 6.714, 12.51], [-5.016, 5.01, 12.526], [-4.948, 8.288, 12.54], [-1.734, 5.098, 13.325], [-4.975, 1.639, 12.472], [-8.314, 5.006, 12.473], [1.762, 4.862, 13.381], [-1.657, 1.662, 12.9], [-0.732, 5.925, 14.789], [0.499, 8.259, 14.65], [-1.916, 8.088, 14.402], [-4.492, 7.829, 14.487], [1.61, 10.417, 14.687], [-0.902, 10.202, 14.909], [-3.288, 10.006, 15.0], [-5.693, 9.756, 14.916], [-8.245, 9.525, 14.713], [0.286, 12.364, 14.735], [-2.115, 12.119, 14.474], [-4.724, 11.858, 14.412], [-7.159, 11.689, 14.646], [-3.558, 14.255, 14.741], [-5.917, 14.001, 14.802], [0.505, 6.796, 16.698], [1.616, 8.982, 16.688], [-0.842, 8.737, 16.658], [-3.281, 8.473, 16.661], [2.735, 11.189, 16.729], [0.296, 10.977, 16.732], [-2.137, 10.819, 16.766], [-4.591, 10.584, 16.756], [-7.038, 10.327, 16.703], [-1.942, 6.569, 16.683], [-1.065, 12.991, 16.605], [-3.491, 12.747, 16.587], [-5.925, 12.511, 16.636], [-5.694, 8.292, 16.701], [-4.797, 14.775, 16.756], [-0.658, 5.965, 18.633], [0.451, 8.182, 18.633], [-1.988, 7.96, 18.633], [-4.426, 7.738, 18.633], [1.559, 10.399, 18.633], [-0.879, 10.177, 18.633], [-3.318, 9.955, 18.633], [-5.757, 9.734, 18.633], [-8.196, 9.512, 18.633], [0.229, 12.394, 18.633], [-2.21, 12.172, 18.633], [-4.648, 11.95, 18.633], [-7.087, 11.729, 18.633], [-3.54, 14.168, 18.633], [-5.978, 13.946, 18.633], [0.525, 6.778, 20.637], [1.633, 8.994, 20.637], [-0.805, 8.773, 20.637], [-3.244, 8.551, 20.637], [2.742, 11.212, 20.637], [0.303, 10.99, 20.637], [-2.136, 10.768, 20.637], [-4.574, 10.546, 20.637], [-7.013, 10.325, 20.637], [-1.914, 6.556, 20.637], [-1.027, 12.985, 20.637], [-3.466, 12.764, 20.637], [-5.904, 12.542, 20.637], [-5.683, 8.329, 20.637], [-4.796, 14.759, 20.637]]}, "structure_relaxed_by_DFT": {"cell_angstrom": [[3.326, 6.651, 0.0], [-9.977, 3.326, 0.0], [0.0, 0.0, 26.137]], "elements": ["Zr", "Zr", "Zr", "Zr", "Zr", "Zr", "Zr", "C", "C", "C", "C", "C", "C", "C", "Zr", "Zr", "Zr", "Zr", "Zr", "Zr", "Zr", "C", "C", "C", "C", "C", "C", "C", "Zr", "Zr", "Zr", "Zr", "Zr", "Zr", "Zr", "C", "C", "C", "C", "C", "C", "C", "Zr", "Zr", "Zr", "Zr", "Zr", "Zr", "Zr", "C", "C", "C", "C", "C", "C", "C", "Co", "Co", "Co", "Co", "Co", "Co", "Co", "Co", "Co", "Co", "Co", "Co", "Co", "Co", "Co", "Co", "Co", "Co", "Co", "Co", "Co", "Co", "Co", "Co", "Co", "Co", "Co", "Co", "Co", "Co", "Co", "Co", "Co", "Co", "Co", "Co", "Co", "Co", "Co", "Co", "Co", "Co", "Co", "Co", "Co", "Co", "Co", "Co", "Co", "Co", "Co", "Co", "Co", "Co", "Co", "Co", "Co", "Co", "Co", "Co"], "positions_angstrom": [[-4.988, 4.988, 5.564], [-4.988, 8.314, 5.564], [-1.663, 4.988, 5.564], [-4.988, 1.663, 5.564], [-8.314, 4.988, 5.564], [1.663, 4.988, 5.564], [-1.663, 1.663, 5.564], [-6.651, 3.324, 5.5], [-6.651, 6.65, 5.5], [-3.325, 3.324, 5.5], [-3.325, 6.65, 5.5], [-6.651, 9.976, 5.5], [0.0, 3.324, 5.5], [0.0, 6.65, 5.5], [-6.651, 3.326, 7.834], [-6.651, 6.651, 7.834], [-3.326, 3.326, 7.834], [-3.326, 6.651, 7.834], [0.0, 0.0, 7.834], [0.0, 3.326, 7.834], [0.0, 6.651, 7.834], [-4.988, 4.988, 7.834], [-4.988, 8.314, 7.834], [-1.663, 4.988, 7.834], [-4.988, 1.663, 7.834], [-8.314, 4.988, 7.834], [1.663, 4.988, 7.834], [-1.663, 1.663, 7.834], [-4.988, 4.982, 10.157], [-4.989, 8.321, 10.153], [-1.657, 4.983, 10.124], [-4.984, 1.66, 10.167], [-8.323, 4.992, 10.166], [1.653, 4.999, 10.134], [-1.663, 1.666, 10.171], [-6.652, 3.326, 10.175], [-6.665, 6.669, 10.149], [-3.308, 3.331, 10.213], [-3.312, 6.637, 10.148], [-0.02, -0.0, 10.208], [-0.014, 3.34, 10.206], [0.008, 6.641, 10.203], [-6.656, 3.325, 12.451], [-6.648, 6.667, 12.381], [-3.366, 3.336, 12.503], [-3.338, 6.645, 12.386], [-6.62, 9.958, 12.498], [-0.005, 3.323, 12.491], [0.006, 6.669, 12.486], [-5.026, 5.014, 12.498], [-4.952, 8.288, 12.507], [-1.695, 4.999, 12.944], [-5.002, 1.645, 12.502], [-8.303, 5.012, 12.483], [1.688, 4.984, 12.869], [-1.666, 1.667, 12.78], [-0.749, 5.884, 14.861], [0.484, 8.166, 14.794], [-1.931, 8.107, 14.425], [-4.541, 7.937, 14.428], [1.575, 10.425, 14.737], [-0.904, 10.164, 15.085], [-3.293, 10.04, 15.115], [-5.709, 9.795, 15.085], [-8.213, 9.437, 14.764], [0.258, 12.408, 14.878], [-2.083, 12.006, 14.402], [-4.748, 11.822, 14.374], [-7.176, 11.694, 14.772], [-3.483, 14.151, 14.913], [-5.843, 13.952, 14.903], [0.445, 6.739, 16.77], [1.548, 8.983, 16.795], [-0.897, 8.7, 16.845], [-3.342, 8.467, 16.778], [2.696, 11.168, 16.818], [0.292, 10.995, 16.869], [-2.17, 10.798, 16.94], [-4.652, 10.543, 16.943], [-7.138, 10.289, 16.839], [-1.987, 6.574, 16.794], [-1.154, 12.957, 16.668], [-3.58, 12.669, 16.692], [-5.99, 12.481, 16.757], [-5.742, 8.265, 16.88], [-4.85, 14.732, 16.885], [-0.674, 5.954, 18.884], [0.435, 8.171, 18.884], [-2.004, 7.95, 18.884], [-4.443, 7.728, 18.884], [1.543, 10.388, 18.884], [-0.895, 10.166, 18.884], [-3.334, 9.945, 18.884], [-5.773, 9.723, 18.884], [-8.212, 9.501, 18.884], [0.213, 12.384, 18.884], [-2.226, 12.162, 18.884], [-4.664, 11.94, 18.884], [-7.103, 11.718, 18.884], [-3.556, 14.157, 18.884], [-5.994, 13.936, 18.884], [0.509, 6.767, 20.887], [1.617, 8.984, 20.887], [-0.822, 8.762, 20.887], [-3.26, 8.541, 20.887], [2.726, 11.201, 20.887], [0.287, 10.98, 20.887], [-2.152, 10.758, 20.887], [-4.59, 10.536, 20.887], [-7.029, 10.314, 20.887], [-1.93, 6.545, 20.887], [-1.043, 12.975, 20.887], [-3.482, 12.753, 20.887], [-5.921, 12.531, 20.887], [-5.699, 8.319, 20.887], [-4.812, 14.748, 20.887]]}, "notes_on_the_results": {"warnings": ["The ceramic's top, from which the height is taken, is at its highest C, and 0.44 Å above the bare face's. Of the atoms in its outer 1 Å, 3 of 7 C have risen by 0.27 to 0.44 Å. The rest have kept their heights within 0.1 Å."]}, "run_times": ["search of a film's placings with PET-MAD (116 atoms): 128 s on 16 vCPUs (AMD EPYC).", "r²SCAN+rVV10 relaxation of a slab (116 atoms): 729 s on 60 vCPUs (Intel Xeon).", "r²SCAN+rVV10 relaxation of a slab, 4 runs (56 to 60 atoms): 78 to 3,496 s each on 16 vCPUs (Intel Xeon)."]}